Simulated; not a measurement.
{"formula": "C11H16Cl2N2OPd", "space_group": "C2", "property": "electric field gradients and quadrupole couplings", "method": {"name": "r²SCAN+rVV10", "program": "dft", "known_error": "In our tests on 74 crystals, 83 quadrupole couplings of various elements lay typically 10% from the measured ones, and within 25% four times in five, though small ones can be far off."}, "notes": ["The gradients are for atoms at rest. Vzz is the tensor's principal value of largest size. A coupling is the size of eQVzz/h, for the isotope's tabulated quadrupole moment Q (Stone, IAEA, INDC(NDS)-0833, 2021). A site's number counts its element's sites in the structure's order.", "Our tests had no ²H, and no ¹⁴N in a molecule. Where water or a CH₃, NH₃ or NH₄ group turns, a measured coupling is an average, and can be far smaller.", "The remaining notes are on the crystal's structure and ground state.", "In a crystal of molecules, the gap in r²SCAN+rVV10 was typically 35 to 45% narrower than by G₀W₀ in our tests."], "caution": "Some of these results are doubtful; see the notes after them.", "structure": {"cell": {"a": 7.956, "b": 18.548, "c": 8.896, "beta": 100.46}, "sites": [["N", "4c", 0.1775, 0, 0.3365], ["N", "4c", 0.2368, 0.1407, 0.3858], ["H", "4c", -0.0186, 0.0501, 0.1765], ["H", "4c", 0.0424, 0.3427, 0.3759], ["H", "4c", 0.022, 0.339, 0.8235], ["H", "4c", 0.0127, 0.8837, 0.1776], ["H", "4c", 0.0583, 0.5307, 0.8417], ["H", "4c", 0.063, 0.4657, 0.6164], ["H", "4c", 0.0761, 0.9672, 0.3455], ["H", "4c", 0.0942, 0.2723, 0.7085], ["H", "4c", 0.1073, 0.7976, 0.1698], ["H", "4c", 0.1221, 0.4478, 0.9363], ["H", "4c", 0.1389, 0.8112, 0.6507], ["H", "4c", 0.1616, 0.8698, 0.0573], ["H", "4c", 0.1739, 0.7182, 0.4546], ["H", "4c", 0.1797, 0.153, 0.0039], ["H", "4c", 0.2116, 0.7773, 0.9274], ["H", "4c", 0.2409, 0.8642, 0.4068], ["Pd", "4c", 0.2261, 0.0591, 0.5332], ["C", "4c", 0.0648, 0.3297, 0.7149], ["C", "4c", 0.1212, 0.0481, 0.2021], ["C", "4c", 0.1311, 0.8556, 0.1684], ["C", "4c", 0.1544, 0.4877, 0.8564], ["C", "4c", 0.1771, 0.4557, 0.7022], ["C", "4c", 0.1853, 0.7578, 0.6857], ["C", "4c", 0.1938, 0.1225, 0.2373], ["C", "4c", 0.2049, 0.7074, 0.576], ["C", "4c", 0.2108, 0.1705, 0.1219], ["C", "4c", 0.2214, 0.3752, 0.7039], ["C", "4c", 0.2272, 0.7391, 0.8391], ["O", "4c", 0.1798, 0.0157, 0.0798], ["Cl", "4c", 0.2171, 0.956, 0.6779], ["Cl", "4c", 0.212, 0.6303, 0.2513]], "relaxed_in": "r²SCAN+rVV10", "starting_structure": "a measured one from the Crystallography Open Database"}, "values": {"sites": {"N1": {"Vzz_1e21_V_per_m2": -4.41, "asymmetry": 0.61, "isotope": "14N", "quadrupole_coupling_size_MHz": 2.18, "highest_NQR_line_MHz": 1.96}, "N2": {"Vzz_1e21_V_per_m2": -3.94, "asymmetry": 0.02, "isotope": "14N", "quadrupole_coupling_size_MHz": 1.95, "highest_NQR_line_MHz": 1.47}, "H1": {"Vzz_1e21_V_per_m2": 2.47, "asymmetry": 0.03, "isotope": "2H", "quadrupole_coupling_size_MHz": 0.17, "highest_NQR_line_MHz": 0.129}, "H2": {"Vzz_1e21_V_per_m2": 2.83, "asymmetry": 0.04, "isotope": "2H", "quadrupole_coupling_size_MHz": 0.195, "highest_NQR_line_MHz": 0.148}, "H3": {"Vzz_1e21_V_per_m2": 2.79, "asymmetry": 0.04, "isotope": "2H", "quadrupole_coupling_size_MHz": 0.193, "highest_NQR_line_MHz": 0.147}, "H4": {"Vzz_1e21_V_per_m2": 2.75, "asymmetry": 0.05, "isotope": "2H", "quadrupole_coupling_size_MHz": 0.19, "highest_NQR_line_MHz": 0.144}, "H5": {"Vzz_1e21_V_per_m2": 2.54, "asymmetry": 0.06, "isotope": "2H", "quadrupole_coupling_size_MHz": 0.176, "highest_NQR_line_MHz": 0.134}, "H6": {"Vzz_1e21_V_per_m2": 2.7, "asymmetry": 0.04, "isotope": "2H", "quadrupole_coupling_size_MHz": 0.187, "highest_NQR_line_MHz": 0.142}, "H7": {"Vzz_1e21_V_per_m2": 3.05, "asymmetry": 0.07, "isotope": "2H", "quadrupole_coupling_size_MHz": 0.211, "highest_NQR_line_MHz": 0.162}, "H8": {"Vzz_1e21_V_per_m2": 2.73, "asymmetry": 0.03, "isotope": "2H", "quadrupole_coupling_size_MHz": 0.189, "highest_NQR_line_MHz": 0.143}, "H9": {"Vzz_1e21_V_per_m2": 2.75, "asymmetry": 0.02, "isotope": "2H", "quadrupole_coupling_size_MHz": 0.19, "highest_NQR_line_MHz": 0.143}, "H10": {"Vzz_1e21_V_per_m2": 2.78, "asymmetry": 0.05, "isotope": "2H", "quadrupole_coupling_size_MHz": 0.192, "highest_NQR_line_MHz": 0.147}, "H11": {"Vzz_1e21_V_per_m2": 2.81, "asymmetry": 0.06, "isotope": "2H", "quadrupole_coupling_size_MHz": 0.194, "highest_NQR_line_MHz": 0.149}, "H12": {"Vzz_1e21_V_per_m2": 2.81, "asymmetry": 0.03, "isotope": "2H", "quadrupole_coupling_size_MHz": 0.194, "highest_NQR_line_MHz": 0.147}, "H13": {"Vzz_1e21_V_per_m2": 2.75, "asymmetry": 0.07, "isotope": "2H", "quadrupole_coupling_size_MHz": 0.19, "highest_NQR_line_MHz": 0.146}, "H14": {"Vzz_1e21_V_per_m2": 2.77, "asymmetry": 0.06, "isotope": "2H", "quadrupole_coupling_size_MHz": 0.191, "highest_NQR_line_MHz": 0.146}, "H15": {"Vzz_1e21_V_per_m2": 2.87, "asymmetry": 0.04, "isotope": "2H", "quadrupole_coupling_size_MHz": 0.198, "highest_NQR_line_MHz": 0.151}, "H16": {"Vzz_1e21_V_per_m2": 2.62, "asymmetry": 0.01, "isotope": "2H", "quadrupole_coupling_size_MHz": 0.181, "highest_NQR_line_MHz": 0.136}, "Pd": {"Vzz_1e21_V_per_m2": null}, "C1": {"Vzz_1e21_V_per_m2": 0.59, "asymmetry": 0.77}, "C2": {"Vzz_1e21_V_per_m2": -3.44, "asymmetry": 0.8}, "C3": {"Vzz_1e21_V_per_m2": 0.48, "asymmetry": 0.24}, "C4": {"Vzz_1e21_V_per_m2": 4.19, "asymmetry": 0.28}, "C5": {"Vzz_1e21_V_per_m2": 3.45, "asymmetry": 0.2}, "C6": {"Vzz_1e21_V_per_m2": 2.98, "asymmetry": 0.06}, "C7": {"Vzz_1e21_V_per_m2": -2.64, "asymmetry": 0.88}, "C8": {"Vzz_1e21_V_per_m2": -3.12, "asymmetry": 0.86}, "C9": {"Vzz_1e21_V_per_m2": 3.12, "asymmetry": 0.2}, "C10": {"Vzz_1e21_V_per_m2": 0.64, "asymmetry": 0.59}, "C11": {"Vzz_1e21_V_per_m2": 3.86, "asymmetry": 0.04}, "O": {"Vzz_1e21_V_per_m2": -18.9, "asymmetry": 0.88, "isotope": "17O", "quadrupole_coupling_size_MHz": 11.7, "highest_NQR_line_MHz": 3.16}, "Cl1": {"Vzz_1e21_V_per_m2": 16.9, "asymmetry": 0.25, "Vzz_axis": "towards a neighbouring Pd", "isotope": "35Cl", "quadrupole_coupling_size_MHz": 33.3, "highest_NQR_line_MHz": 16.8}, "Cl2": {"Vzz_1e21_V_per_m2": 18.3, "asymmetry": 0.17, "Vzz_axis": "towards a neighbouring Pd", "isotope": "35Cl", "quadrupole_coupling_size_MHz": 36.1, "highest_NQR_line_MHz": 18.2}}}, "ground_state": {"method": "r²SCAN+rVV10", "program": "dft", "energy_above_hull_meV_per_atom": 193, "magnetic_order": "none"}, "notes_on_the_results": {"notes": ["In 10²¹ V/m², Vzz comes out as −10.6 (asymmetry 0.21) at Pd. That isn't given as a value, since it's what is left of large parts that cancel, on which our codes have disagreed.", "By Löwdin's projections, Cl1's p orbital along the axis of Vzz holds 1.67 electrons, and the two across it 1.94 each on average; Cl2's p orbital along the axis of Vzz holds 1.65 electrons, and the two across it 1.96 each on average. These counts move charge from anions to cations, so they compare only between sites with like neighbours, and to about 0.03 electron. In our tests such counts followed large changes of a gradient, but not always those of about 10%.", "Where the asymmetry is near 1, Vzz's sign and axis say little.", "The remaining notes are on the crystal's structure and ground state.", "Its volume ends 6% smaller than in the measured structure from which it began. The calculation leaves out thermal and zero-point expansion."]}, "run_times": {"this_property": ["r²SCAN+rVV10 single point with electric field gradients (66 atoms, 60 k-points): 54 s on 16 vCPUs (Intel Xeon).", "r²SCAN+rVV10 single point (66 atoms, 60 k-points): 86 s on 16 vCPUs (Intel Xeon).", "Together these used 37 vCPU-minutes."]}}